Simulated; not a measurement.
{"formula": "Pd6Te", "space_group": "R-3m", "property": "phonon-limited electrical resistivity", "method": {"name": "An attempt at harmonic phonons and their coupling to the electrons by linear response in r²SCAN, without spin–orbit coupling", "program": "dft", "known_error": "In our tests, several metals that have been made had an imaginary phonon in PBEsol, and of the 48 that didn't, three had one in r²SCAN."}, "values": {"resistivity_300K_microohm_cm": null}, "structure": {"cell": {"a": 4.487, "c": 19.151}, "sites": [["Pd", "6c", 0, 0, 0.1403], ["Pd", "6c", 0, 0, 0.2876], ["Pd", "6c", 0, 0, 0.4327], ["Te", "3a", 0, 0, 0]], "relaxed_in": "r²SCAN", "starting_structure": "a calculated one from the Alexandria database"}, "ground_state": {"method": "r²SCAN", "program": "dft", "energy_above_hull_meV_per_atom": 43, "magnetic_order": "none"}, "notes_on_the_results": {"notes": ["No value is given. In r²SCAN it has an imaginary harmonic phonon, of 1.1i meV at q = (0.25, 0.25, 0) in the reciprocal axes of the cell that is given, which is small enough to be an error of the meshes or the functional. In that phonon, Pd has 82% of the atoms' mean square displacement and Te 18%. That displacement is 70% along c and 30% in the plane of a and b. Of the mean square motion between Pd and its nearest neighbours (Pd and Te), nearly all is across the bonds. There were 2 runs, in which the phonons' mesh, the k-points and the Fermi surface's mesh stood for supercells of the following widths. At 12, 37 and 97 Å, a calculated phonon was imaginary, at 1.2i meV. At 12, 49 and 97 Å, a calculated phonon was imaginary, at 1.1i meV."]}, "run_times": {"this_property": ["r²SCAN single point, 2 runs (7 atoms): 6 s (108 k-points) and 19 s (864 k-points) on 4 vCPUs.", "r²SCAN relaxation (7 atoms, 338 k-points, 4 steps): 6 s on 4 vCPUs (AMD EPYC).", "r²SCAN DFPT electron–phonon coupling with its ground state, Boltzmann resistivity and Eliashberg equations, completed despite an imaginary phonon, 2 runs (7 atoms, 16-point q-mesh, 8,192-point fine k- and q-mesh): 8.0 min (432 k-points) and 9.0 min (1,024 k-points) on 60 vCPUs (Intel Xeon).", "Together these used 17 vCPU-hours."]}}